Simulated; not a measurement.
{"formula": "C14H20ClIrN2S", "space_group": "P-1", "property": "orbital make-up of the electronic states", "method": {"name": "r²SCAN+rVV10, with Löwdin's projections of the states", "program": "our DFT code", "known_error": "In our tests on 61 crystals, our DFT code and VASP agreed within 0.05 eV on a centre and 1 point on a share nine times in ten, but another choice of orbitals often changes a share by 10 to 60% of itself, and typically moves a centre by 0.1 eV, or by 0.3 for an early metal's d and 0.7 for a metal's p."}, "notes": ["Our DFT code projects the states on free atoms' orbitals, made orthogonal by Löwdin's method, and our own script averages over energy, so counts and shares are approximate.", "A shell's centre is the mean energy of the middle 80% of its filled states, over all its element's atoms, and its marks are the means around their 10% and 90% points. Its count includes its share of the bonds, so a formally empty shell has one too.", "Energies are from the valence-band top, and states are counted down to −12 eV. A shell may have gaps between its marks, so its centre is a mean and needn't be a level. Weight in a distant band can pull a mark far out, and the centre too.", "The shares of the highest filled and the lowest empty state are means over any states that are degenerate with them. Those within 0.3 eV can differ, since a flatter band nearby can outweigh that state.", "The rest of the states lies in shells that aren't named, such as most elements' outer s, or in no orbital, as between the atoms. Most metals' empty p shells aren't projected on, so their neighbours' counts and shares take in part of that weight.", "These states are calculated without spin–orbit coupling, which would split Ir 5d.", "The remaining notes are on the crystal's structure and ground state.", "In a crystal of molecules, the gap in r²SCAN+rVV10 was typically 35 to 45% narrower than by G₀W₀ in our tests."], "caution": "Some of these results are doubtful; see the notes after them.", "structure": {"cell": {"a": 7.188, "b": 8.111, "c": 12.413, "alpha": 82.5, "beta": 80.97, "gamma": 89.25}, "sites": [["N", "2i", 0.1223, 0.2972, 0.1503], ["N", "2i", 0.2268, 0.5248, 0.0198], ["H", "2i", 0.0029, 0.6613, 0.2454], ["H", "2i", -0.0514, 0.7693, 0.6361], ["H", "2i", -0.0604, 0.4233, 0.3879], ["H", "2i", 0.1057, 0.8944, 0.0971], ["H", "2i", 0.1704, 0.0317, 0.618], ["H", "2i", 0.1724, 0.7241, 0.6742], ["H", "2i", 0.1284, 0.7829, 0.42], ["H", "2i", 0.2079, 0.0386, 0.8015], ["H", "2i", 0.1736, 0.317, 0.5639], ["H", "2i", 0.3264, 0.8464, 0.0223], ["H", "2i", 0.1199, 0.8379, 0.9628], ["H", "2i", 0.1938, 0.9565, 0.2545], ["H", "2i", 0.3002, 0.5662, 0.9423], ["H", "2i", 0.3246, 0.8471, 0.4708], ["H", "2i", 0.2935, 0.5452, 0.3679], ["H", "2i", 0.4139, 0.0107, 0.5829], ["H", "2i", 0.3098, 0.0738, 0.332], ["H", "2i", 0.3705, 0.2658, 0.4725], ["H", "2i", 0.3935, 0.5114, 0.5968], ["H", "2i", 0.5126, 0.9984, 0.8587], ["Ir", "2i", 0.4252, 0.3133, 0.781], ["C", "2i", 0.0363, 0.6699, 0.6685], ["C", "2i", 0.0539, 0.4038, 0.2197], ["C", "2i", 0.0644, 0.5764, 0.1896], ["C", "2i", 0.1534, 0.6369, 0.0859], ["C", "2i", 0.1766, 0.8143, 0.0401], ["C", "2i", 0.2123, 0.358, 0.0512], ["C", "2i", 0.3055, 0.0889, 0.6223], ["C", "2i", 0.2792, 0.8098, 0.3974], ["C", "2i", 0.3295, 0.0859, 0.7421], ["C", "2i", 0.316, 0.2661, 0.5604], ["C", "2i", 0.3103, 0.9525, 0.3016], ["C", "2i", 0.3821, 0.6525, 0.3692], ["C", "2i", 0.4319, 0.3811, 0.6101], ["C", "2i", 0.5091, 0.0639, 0.7766], ["S", "2i", 0.306, 0.2192, 0.9644], ["Cl", "2i", 0.4519, 0.6042, 0.7917]], "relaxed_in": "r²SCAN+rVV10", "starting_structure": "a measured one from the Crystallography Open Database"}, "values": {"filled_shells": {"N 2p": {"electrons_per_atom": 3.5, "centre_eV": -6.1, "lower_mark_eV": -11.4, "upper_mark_eV": -2.0}, "H 1s": {"electrons_per_atom": 0.7, "centre_eV": -5.89, "lower_mark_eV": -9.8, "upper_mark_eV": -2.9}, "Ir 5d": {"electrons_per_atom": 7.6, "centre_eV": -1.58, "lower_mark_eV": -5.3, "upper_mark_eV": -0.1}, "C 2p": {"electrons_per_atom": 2.8, "centre_eV": -5.52, "lower_mark_eV": -9.1, "upper_mark_eV": -2.4}, "S 3p": {"electrons_per_atom": 4.3, "centre_eV": -2.78, "lower_mark_eV": -6.6, "upper_mark_eV": -0.6}, "Cl 3p": {"electrons_per_atom": 5.5, "centre_eV": -2.87, "lower_mark_eV": -4.5, "upper_mark_eV": -1.2}}, "shares_within_0.3_eV_of_the_valence_band_top_percent": {"Ir 5d": 73, "C 2p": 8, "S 3p": 5, "Cl 3p": 2, "H 1s": 1, "N 2p": 1, "the rest": 9}, "shares_within_0.3_eV_of_the_conduction_band_bottom_percent": {"C 2p": 61, "N 2p": 22, "H 1s": 8, "S 3p": 2, "Ir 5d": 1, "the rest": 5}, "shares_of_the_highest_filled_state_percent": {"Ir 5d": 69, "C 2p": 10, "S 3p": 8, "Cl 3p": 2, "N 2p": 1, "H 1s": 1, "the rest": 9}, "shares_of_the_lowest_empty_state_percent": {"C 2p": 61, "N 2p": 22, "H 1s": 9, "Ir 5d": 1, "S 3p": 1, "the rest": 5}}, "ground_state": {"method": "r²SCAN+rVV10", "program": "our DFT code", "energy_above_hull_meV_per_atom": 171, "magnetic_order": "none"}, "notes_on_the_results": {"notes": ["What a shell has below the lowest energy that is counted, as in the 2s bands of N, O and F, is left out, so its count can be short. That limit may run through a band here, so the marks and centres of N 2p may depend on it.", "The remaining notes are on the crystal's structure and ground state.", "Its volume ends 7% smaller than in the measured structure from which it began. The calculation leaves out thermal and zero-point expansion."]}, "run_times": {"this_property": ["Our DFT code, r²SCAN+rVV10 single point with density of states (78 atoms, 36 k-points, 280-point k-mesh for the density of states): 6.8 min on 16 vCPUs (Intel Xeon)."]}}